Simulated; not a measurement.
{"formula": "HoCuS2", "space_group": "Pnma", "property": "point defect", "of": {"defect": "P on S's site", "site": ["S", "4c", 0.4606, 0.25, 0.7452]}, "method": {"name": "HSE06 supercell at one k-point, with the atoms held where r²SCAN left them after a search in PBEsol, and corrected for its size", "program": "VASP 6.6.1, with our DFT code for the band gap and the permittivities, and pydefect 0.10.1 for the correction"}, "notes": ["Each charge's spin was chosen at a k-point that splits degenerate levels, and in PBEsol unless another came close there, so a higher one may be the true one. Only the nearest neighbours are listed, so longer bonds may be left out.", "The remaining notes are on the crystal's structure and ground state.", "Ho is calculated as trivalent, with its 4f electrons held in the core, so their moment and levels are left out. Its PAW file is pslibrary's, regenerated with an added f projector that was set by agreement with VASP.", "r²SCAN puts Cu's and Ag's filled d levels too high, so such a compound's gap is typically 0.6 to 1.1 eV too narrow, and can close."], "caution": "Some of these results are doubtful; see the notes after them.", "values": {"host_band_gap_eV": 2.63, "stable_charges": null, "transition_levels": null}, "structure": {"cell": {"a": 13.345, "b": 3.925, "c": 6.225}, "sites": [["Ho", "4c", 0.1342, 0.25, 0.0009], ["Cu", "4c", 0.4562, 0.25, 0.1225], ["S", "4c", 0.2965, 0.25, 0.258], ["S", "4c", 0.4606, 0.25, 0.7452]], "relaxed_in": "r²SCAN", "starting_structure": "a measured one from the Crystallography Open Database"}, "ground_state": {"method": "r²SCAN", "program": "our DFT code", "energy_above_hull_meV_per_atom": 0, "magnetic_order_without_4f_moments": "none"}, "notes_on_the_results": {"notes": ["Charges from +3 to −1 were calculated, in a supercell of 64 atoms whose images lie 10.0 Å apart. There, at one mean-value k-point, away from Γ, VASP relaxed 17 defect structures with PBEsol, and then, with r²SCAN, the best at each charge that the defect held. A relaxation stops, often at its first step in the second functional, once it is predicted to gain under 4 meV more in the first or 8 meV in the second, and that gain is counted. One that runs out of steps may have up to 50 meV left. The size correction (after Kumagai and Oba) uses a static permittivity of 13.4 to 16.3 by axis. Of two sites it is on the one that is lowest at a charge of −1, by 1.06 eV in PBEsol. Its other charges were started only there, and on another site its levels may differ.", "VASP then ran HSE06 on two of the defect's structures and on the perfect cell, with the atoms held. Those are the states that were stable in r²SCAN or might become so, and the hybrid hasn't tested any other charge. The valence-band top is the perfect cell's highest level, moved by r²SCAN's step from its k-point to the true top, and the gap of 2.6 eV is HSE06's by our DFT code. The 4f electrons of Ho are held in the core, so any band edge, level or trapping that they would bring is left out.", "A charge of +1 isn't counted, since its last carriers are probably the band's own, which only so small a cell holds near the defect.", "As the Fermi level rises through the gap, the defect's charge seems to go from +1 to −1. (+1/−1) isn't settled: at a charge of 0, the search for a trapped hole found only one that has at most a quarter of its orbital on any one atom, and whose depth this method can't give. Such a carrier can still be a small polaron that one atom shares with its neighbours. By r²SCAN or r²SCAN+rVV10, with the self-interaction taken out, most that we examined had over two thirds of their orbital on seven atoms. The charge of +1 may not be stable at all, since the state at a charge of 0 may lie lower.", "Counting from the valence-band top, the study from r²SCAN's energies, in the same gap, has (+1/−1) unsettled at 0.41 eV. Not all of that study's levels are settled.", "At a charge of −1, it has 3 Cu at 2.29 Å and 3 Ho at 2.71 to 2.75 Å, where S had 3 Cu at 2.35 to 2.40 Å and 3 Ho at 2.78 Å. At a charge of +1, with two unpaired electrons and 49% of the atoms' spin on one P and three Cu, it has 3 Cu at 2.26 Å and 3 Ho at 2.83 to 2.90 Å, where S had 3 Cu at 2.35 to 2.40 Å and 3 Ho at 2.78 Å.", "At a charge of +1 a carrier has a wide orbital, which in so small a cell gains up to 0.10 eV too much by exchange with itself, so it may be bound that much less.", "These further numbers aren't settled. By HSE06's own states, at +1 and −1, (+1/−1) lies 0.35 eV above the valence-band top. The energy of a hole in a wide orbital depends on the cell. At its one k-point, the perfect crystal's highest filled level lies 0.15 eV below the valence-band top, and the hole gains up to 0.10 eV by exchange with itself.", "HSE06 often makes so wide a gap too narrow, by a few tenths of an eV or, in the widest, by over 2 eV, so levels may lie further from one edge or both than is given, and one just inside the true gap may be missed."], "on_the_method": {"known_error": "Only two deep acceptors' levels were checked, which were 0.06 and 0.13 eV deeper than measured."}}, "run_times": {"this_property": ["Our DFT code, r²SCAN single point (16 atoms, 30 k-points): 13 s on 4 vCPUs (AMD EPYC).", "Our DFT code, HSE06 single point with band energies (16 atoms, 30 k-points, bands at 4 k-points): 3.0 min on 16 vCPUs (AMD EPYC).", "Our DFT code, r²SCAN single point with band energies (16 atoms, 64 k-points, bands at 4 k-points): 20 s on 4 vCPUs (AMD EPYC).", "Our DFT code, r²SCAN DFPT Γ-point phonons, permittivity and Born charges with their ground state (16 atoms, 48 k-points, 384-point k-mesh for the field's response in a reduced basis): 8.2 min on 16 vCPUs (AMD EPYC).", "pydefect, finite-size charge corrections, 27 runs: 2 to 3 s each on 4 vCPUs, summing to 61 s.", "Its runs, timed or not, include those on the perfect crystal, and the semilocal search for the defect's structures."]}}